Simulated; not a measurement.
{"formula": "MoSeS", "space_group": "P-6m2", "property": "piezoelectric response", "method": {"name": "r²SCAN+rVV10, from the Berry phases and stresses of strained cells, the Born charges and the vibrations at Γ, at 0 K, with the response to a field in r²SCAN", "program": "dft", "known_error": "In our tests of r²SCAN on three crystals like wurtzite, d₃₃ was 2 to 20% from the measured one, and a soft crystal's coefficients, or those whose electrons' and atoms' parts largely cancel, can be much further off."}, "notes": ["The coefficients are the independent ones of one domain, in Voigt's notation, with x along a and y in the plane of a and b. e is for a held strain, and d for a free crystal."], "caution": "Some of these results are doubtful; see the notes after them.", "structure": {"cell": {"a": 3.237, "c": 12.767}, "sites": [["Mo", "1a", 0, 0, 0], ["Mo", "1d", "1/3", "2/3", 0.5], ["Se", "2g", 0, 0, 0.3683], ["S", "2h", "1/3", "2/3", 0.1203]], "relaxed_in": "r²SCAN+rVV10", "starting_structure": "a calculated one from the Materials Project"}, "values": {"largest_longitudinal_e_C_per_m2": 0.0, "largest_longitudinal_d_pC_per_N": 0.0, "largest_shear_d_pC_per_N": 0.1, "size_of_hydrostatic_d_pC_per_N": 0.0, "largest_longitudinal_g_mV_m_per_N": 0.2, "largest_thickness_coupling_k2_percent": 0.0, "largest_shear_thickness_coupling_k2_percent": 0.0, "largest_clamped_film_e31f_C_per_m2": 0.01, "largest_harvesting_figure_GPa": 0.0, "e_C_per_m2": {"e22": 0.0}, "d_pC_per_N": {"d22": 0.0}, "elastic_constants_GPa": {"C11": 209, "C12": 52.7, "C13": 10.9, "C33": 48.5, "C44": 15.7}}, "ground_state": {"method": "r²SCAN+rVV10", "program": "dft", "energy_above_hull_meV_per_atom": 13, "magnetic_order": "none"}, "notes_on_the_results": {"notes": ["The longitudinal e is largest in size along the lattice's [1 −1 0], at 0.00 C/m². Of that, −0.05 comes from the electrons with the atoms held, and +0.05 from the atoms' shifts, to which the vibration at 292 cm⁻¹ (62% Mo and 38% Se, by kinetic energy) gives +0.09.", "A plate's most nearly longitudinal thickness vibration has a coupling k² of under 0.1%, however the plate is cut. A shear thickness vibration's k² is under 0.1% in any cut.", "In a film that its substrate holds in the plane, the transverse coefficient e₃₁,f, which is the charge on its faces for a stretch in the plane, is up to 0.01 C/m² in size, with the film's normal along the lattice's [1 −1 0]. The harvesting figure e₃₁,f²/ε is under 0.1 GPa.", "In size, the largest longitudinal d is 0.0 pC/N, along the lattice's [1 −1 0]. The largest voltage coefficient g of a plate with electrodes on its faces, which is d over the free crystal's permittivity, both along its normal, is 0.2 mV m/N, along the lattice's [1 −1 0]. The largest shear coefficient of any cut is 0.1 pC/N in size, with the field along a, and the shear in a plane that contains the field. The crystal isn't polar, so an equal pressure on all sides gives no polarisation.", "No total e here reaches 0.1 C/m², and two programs' values can differ by 0.02 C/m², so e and the figures that follow from it are rough.", "The remaining notes are on the crystal's structure and ground state.", "The crystal's relaxation moved far from the starting structure.", "The crystal's relaxation began in space group Amm2 with 6 atoms in the primitive cell, and ended within 0.03 Å of the higher symmetry of space group P-6m2.", "At its size, the gap in r²SCAN+rVV10 is typically 20 to 40% too narrow, by our tests, and can be under half the real one."]}, "run_times": {"this_property": ["r²SCAN+rVV10 finite-difference Γ-point phonons with their ground state (6 atoms, 200 k-points): 51 s on 16 vCPUs (AMD EPYC).", "r²SCAN DFPT permittivity and Born charges with their ground state (6 atoms, 200 k-points, further k-points of its own for the field's response): 27 s on 16 vCPUs (AMD EPYC).", "r²SCAN+rVV10 single point with Berry-phase polarisation (6 atoms, 784 k-points): 64 s on 4 vCPUs (AMD EPYC).", "r²SCAN+rVV10 single point with Berry-phase polarisation, 6 runs (6 atoms, 784 k-points): 26 to 37 s each on 16 vCPUs (AMD EPYC), summing to 2.9 min.", "Together these used 71 vCPU-minutes."]}}